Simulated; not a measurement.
{"formula": "LiAgP2S6", "space_group": "C2/c", "property": "relaxed structure and formation energy", "method": {"name": "r²SCAN", "program": "dft", "known_error": "On compounds other than oxides and halides in our tests, it missed measured formation enthalpies by 0.06 eV per atom and volumes by 1.6% on average. Its competing phases and elements may have used any of our builds. Put on one zero, their energies agreed within 0.13 meV per atom in nine of ten, but about one magnetic run in fifty ended in another state."}, "notes": ["The hull is built from a list of measured and predicted phases of these elements, in the same method. Most of those were relaxed by a learned potential and then loosely by DFT, which in a few left the potential's cell as it was.", "In our tests the cohesive energies of 22 transition metals missed by 0.4 eV per atom on average, and a compound carries its elements' errors in proportion.", "A label such as S1 counts that element's sites, in the structure's order.", "The formation energy is relative to bcc Li, fcc Ag, black P (measured enthalpies usually start from red P or else from white P, which lies higher) and orthorhombic S₈.", "Our list of phases has no other structure of this formula, so none was compared.", "r²SCAN puts Cu's and Ag's filled d levels too high, so such a compound's gap is typically 0.6 to 1.1 eV too narrow, and can close."], "caution": "Some of these results are doubtful; see the notes after them.", "values": {"formation_energy_eV_per_atom": -0.411, "energy_above_hull_meV_per_atom": 59, "cohesive_energy_eV_per_atom": 3.31, "band_gap_eV": 2.0, "gap_is_direct": false, "least_direct_gap_eV": 2.15, "density_g_per_cm3": 2.91, "volume_Å3_per_atom": 21.05, "magnetic_order": "none", "dimensions_of_bonding": 3, "is_polar": false, "nearest_neighbours_Å": {"P–S": 1.97, "Ag–S": 2.45, "Li–S": 2.52}, "neighbours": {"Li": "6 S (2 at 2.52, 2 at 2.58 and 2 at 3.10 Å) [LiS₆ octahedron, uneven bonds, angles 69 to 112°]", "Ag": "6 S (2 at 2.45, 2 at 2.98 and 2 at 3.26 Å, the nearest two 174° apart) [AgS₆ octahedron, uneven bonds, angles 72 to 105°; 2 more S at 3.77 Å]", "P": "4 S at 1.97 to 2.16 Å", "S1": "1 P at 1.97 Å, 2 Li at 2.52 and 3.10 Å and 1 Ag at 2.98 Å", "S2": "1 P at 2.01 Å, 1 Ag at 2.45 Å and 1 Li at 2.58 Å", "S3": "2 P at 2.15 and 2.16 Å (114° apart) and 1 Ag at 3.26 Å"}, "shortest_distances_of_other_pairs_Å": {"Li–Ag": 3.44}, "lowest_mixture_of_other_formulas": [{"formula": "Ag4P2S7", "space_group": "C2/c", "share_of_atoms": 0.325, "formation_energy_eV_per_atom": -0.259, "structure_is_from": "the Materials Project"}, {"formula": "Li4P2S6", "space_group": "P-3m1", "share_of_atoms": 0.3, "formation_energy_eV_per_atom": -1.025}, {"formula": "P4S10", "space_group": "P-1", "share_of_atoms": 0.263, "formation_energy_eV_per_atom": -0.221, "structure_is_from": "the Materials Project"}, {"formula": "P2S7", "space_group": "P2_1/c", "share_of_atoms": 0.113, "formation_energy_eV_per_atom": -0.178, "structure_is_from": "the Materials Project"}], "energy_above_that_mixture_meV_per_atom": 59}, "structure": {"cell": {"a": 12.435, "b": 11.765, "c": 6.127, "beta": 110.03}, "sites": [["Li", "4e", 0, 0.1445, 0.25], ["Ag", "4e", 0, 0.7223, 0.25], ["P", "8f", 0.2159, 0.4186, 0.2569], ["S", "8f", 0.1161, 0.0726, 0.6487], ["S", "8f", 0.1446, 0.2674, 0.1385], ["S", "8f", 0.1383, 0.4471, 0.5173]], "relaxed_in": "r²SCAN", "before_relaxation": {"source": "a calculated one from the Alexandria database", "space_group": "C2/c", "cell": {"a": 13.072, "b": 12.822, "c": 6.015, "beta": 114.33}, "sites": [["Li", "4e", 0, 0.1997, 0.25], ["Ag", "4e", 0, 0.6863, 0.25], ["P", "8f", 0.2271, 0.4212, 0.2825], ["S", "8f", 0.1094, 0.078, 0.6005], ["S", "8f", 0.1497, 0.2827, 0.1445], ["S", "8f", 0.1507, 0.451, 0.5356]]}}, "notes_on_the_results": {"notes": ["DFT reaches this structure both by itself and after a learned potential has taken the relaxation's first steps. No distortion of lower symmetry was looked for, except any that an order of spins or orbitals brings, so the crystal may be unstable against one.", "The crystal's relaxation moved far from the starting structure.", "Through its 6 S, Li shares edges with 2 Li and 3 Ag, and corners with 6 P. Through its 6 S, Ag shares edges with 3 Li, and corners with 8 P. Through its 4 S, P shares corners with 3 Li, 4 Ag and 2 P (P–S–P 114°).", "No moments survive from a start with parallel spins.", "The band gap is indirect, from a point near k = (0.42, 0, −0.42) to Γ. The least direct gap lies at Γ. Here k is in the reciprocal axes of the conventional cell."]}, "run_times": {"relaxation_and_ground_state": ["The learned potential PET-MAD, first guess at the structure, which DFT may not use (20 atoms): 17 s on 4 vCPUs (AMD EPYC).", "r²SCAN single point, 2 runs (20 atoms, 24 k-points, spin-polarised): 25 to 26 s each on 4 vCPUs (Intel Xeon).", "r²SCAN single point (20 atoms, 90 k-points): 10 s on 16 vCPUs (Intel Xeon).", "r²SCAN relaxation, 3 runs (20 atoms): from 3 s (18 k-points, 2 steps) to 12 s (24 k-points, 16 steps) on 16 vCPUs (AMD EPYC), summing to 23 s.", "r²SCAN single point with band energies (20 atoms, 24 k-points, bands at 68 k-points): 13 s on 16 vCPUs (Intel Xeon).", "r²SCAN single point with band energies, 2 runs (20 atoms, 24 k-points, bands at 15 k-points): 18 to 22 s each on 4 vCPUs (Intel Xeon).", "Together these used 19 vCPU-minutes."]}}